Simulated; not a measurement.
{"formula": "Mg2Si", "space_group": "Fm-3m", "property": "thermal expansion", "method": {"name": "the quasi-harmonic approximation to first order (Grüneisen's relation), by finite displacements in r²SCAN", "program": "The DFT code for the forces and stresses, with our own scripts for the phonons and their sums", "known_error": "In our test of r²SCAN on 31 insulators without moments, mostly simple and all bonded in three dimensions, the mean coefficient near 300 K was typically 9% from the measured one, and nine in ten were within 20%."}, "notes": ["The phonons are frozen waves at 2 special wavevectors, in supercells of up to 12 atoms, with the crystal pulled and pushed by up to 0.8%.", "The modes and the stiffness are kept as at 0 K, so above 300 K a real crystal's coefficient usually rises further than these do.", "The full quasi-harmonic approximation, which lets the crystal soften as it swells, tends to overshoot in insulators. Here it takes each frequency as a straight line in the strain, which raised its value by 1 to 8% in our test on seven cubic crystals.", "In our test, a finer set of wavevectors typically moved the Grüneisen parameter of a group of modes by under 0.1, but by up to 0.4, and its mean frequency by up to 6%.", "Left out are defects, melting and other changes of phase, and any anharmonicity beyond the modes' shift with strain.", "A mean coefficient is over the directions, and at one temperature unless a range is named. The bulk moduli are Reuss's bound. Those at 0 and 300 K are the static lattice's at those temperatures' volumes, so they have only the softening that comes from swelling. The modes are grouped by frequency, and their Grüneisen parameters are weighted by heat capacity. Those, the thermal pressures and any compliances are at the volume of 0 K with zero-point motion, and the mean coefficient is the thermal pressure over three times the modulus there."], "caution": "Some of these results are doubtful; see the notes after them.", "structure": {"cell": {"a": 6.338}, "sites": [["Mg", "8c", 0.25, 0.25, 0.25], ["Si", "4a", 0, 0, 0]], "relaxed_in": "r²SCAN", "starting_structure": "a measured one from the Crystallography Open Database"}, "values": {"mean_linear_expansion_at_300_K_1e-6_per_K": 13.8, "mean_linear_expansion_by_temperature_1e-6_per_K": {"100 K": 6.6, "200 K": 12.0, "300 K": 13.8, "400 K": 14.4, "500 K": 14.8, "700 K": 15.1, "1000 K": 15.3, "1300 K": null}, "mean_linear_expansion_from_300_to_1000_K_1e-6_per_K": 14.9, "fully_quasi_harmonic_expansion_at_300_K_1e-6_per_K": 14.5, "mean_gruneisen_parameter_at_300_K": 1.34, "mean_frequency_by_third_of_the_modes_cm-1": {"lowest": 149, "middle": 231, "highest": 305}, "gruneisen_parameter_by_third_of_the_modes": {"lowest": 1.2, "middle": 1.2, "highest": 1.7}, "part_of_mean_expansion_by_third_of_the_modes_1e-6_per_K": {"lowest": 4.4, "middle": 4.1, "highest": 5.3}, "thermal_pressure_at_300_K_MPa_per_K": 2.3, "zero_point_swelling_percent_of_volume": 0.79, "volume_at_300_K_Å3_per_atom": 21.54, "density_at_300_K_g_per_cm3": 1.97, "static_bulk_modulus_GPa": 58, "bulk_modulus_at_0_K_GPa": 57, "bulk_modulus_at_300_K_GPa": 55, "heat_capacity_at_constant_pressure_at_300_K_J_per_K_mol_atoms": 22.8, "specific_heat_at_300_K_J_per_g_K": 0.893}, "measured": ["The measured bulk modulus is 55 GPa (quoted by Jin et al., RSC Advances, 2016).", "The measured heat capacity is 22.67 J/(K·mol of atoms), at 300 K (quoted by Nath et al., arXiv:1603.06924, 2016).", "The measured Grüneisen parameter is 1.17, at 295 K, from thermal expansion and calorimetry, on a polycrystal (Bessas et al., Journal of Physics: Condensed Matter, 2014).", "Measured: Grüneisen parameter 1.32 (high-temperature value, thermal expansion).", "Measured: bulk modulus 57 GPa.", "Measured: bulk modulus 55 GPa (Voigt average from measured stiffnesses).", "Measured: bulk modulus 55 GPa.", "Measured: density 1.94 g/cm³ (cubic, 298 K).", "Measured: density 1.95 g/cm³.", "Measured: density 1.94 g/cm³ (fluorite, 293 K).", "Measured: heat capacity 68.43 J/(mol K) (298.15 K, calorimetry).", "Measured: heat capacity 67.86 J/(mol K) (C1 type, 298 K).", "Measured: linear thermal expansion coefficient 15.5 10⁻⁶/K.", "Measured: linear thermal expansion coefficient 14.8 10⁻⁶/K (CaF2 type).", "Measured: volume 21.22 Å³/atom (diffraction).", "Measured: volume 21.34 Å³/atom (diffraction)."], "ground_state": {"method": "r²SCAN", "program": "dft", "energy_above_hull_meV_per_atom": 0, "magnetic_order": "none"}, "notes_on_the_results": {"notes": ["The wavevectors were chosen by the learned potentials PET-OMAD and PET-MAD, which give 15.8 and 15.8 × 10⁻⁶/K for the mean coefficient, on structures that the potentials relaxed and DFT didn't. In our tests such a set typically missed a denser one's mean coefficient by 1%, and one time in ten by 4%.", "By 1300 K its mean length has changed by over 1.7%, beyond which this first-order theory isn't trusted. At face value, and if the crystal stays solid, its mean coefficient is 15.3 × 10⁻⁶/K at 1300 K, which isn't counted as a result.", "No mode at these wavevectors has a negative Grüneisen parameter.", "In DFT the crystal passes our test of stability at the wavevectors that give these numbers, near the volume that zero-point motion gives it. It is stable throughout the zone in the learned potentials PET-OMAD, PET-MAD and PET-OMat, on structures that the potentials relaxed and DFT didn't.", "A separate calculation of its harmonic spectrum, by frozen waves, found no imaginary mode at its own wavevectors.", "The remaining notes are on the crystal's structure and ground state.", "In r²SCAN, a gap as narrow as this crystal's is often half the real one, or less."]}, "run_times": {"this_property": ["The learned potential PET-OMAD, relaxation, and quasi-harmonic phonons in supercells (3-atom unit cell): 34 s on 4 vCPUs (AMD EPYC).", "The learned potential PET-MAD, relaxation, and quasi-harmonic phonons in supercells (3-atom unit cell): 36 s on 4 vCPUs (AMD EPYC).", "The learned potential PET-OMat, relaxation, and quasi-harmonic phonons in supercells (3-atom unit cell): 35 s on 4 vCPUs (AMD EPYC).", "r²SCAN single point, 6 runs (3 atoms, 9×9×9 k-mesh): 2 to 13 s each on 4 vCPUs (Intel Xeon), summing to 33 s.", "r²SCAN single point, 10 runs (12 atoms, 216 k-points): 11 to 15 s each on 16 vCPUs (Intel Xeon), summing to 2.1 min.", "Together these used 43 vCPU-minutes."]}}